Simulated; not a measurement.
{"formula": "Zr8Sn", "space_group": "I4/mmm", "property": "Mössbauer parameters", "of": {"nucleus": "119Sn"}, "method": {"name": "r²SCAN", "program": "dft", "known_error": "In our tests its isomer shifts missed 27 measured ones by 0.12 mm/s on average, and its splittings were typically a quarter off, and too large for tin(II)."}, "notes": ["The parameters are for atoms at rest. Velocities are for the γ ray of 23.87 keV. The splitting has the sign of eQVzz, for the excited level's tabulated quadrupole moment Q of −132 mb (Stone, IAEA, INDC(NDS)-0833, 2021).", "The isomer shift is against CaSnO₃ or SnO₂, from the density at the nucleus by a straight line that is fitted to the measured shifts of 27 sites. How well it ranks similar crystals hasn't been tested.", "Spin–orbit coupling is left out, which can move the gradients at and beside Sn. In our tests it moved some heavy elements' by next to nothing, and Bi's in Bi₂Se₃ by over half."], "values": {"sites": {"Sn": {"isomer_shift_mm_per_s": 1.54, "quadrupole_splitting_mm_per_s": 0.32, "Vzz_1e21_V_per_m2": -3.91, "asymmetry": 0, "Vzz_axis": "along c"}}}, "structure": {"cell": {"a": 9.738, "c": 4.348}, "sites": [["Zr", "8h", 0.3351, 0.3351, 0], ["Zr", "8i", 0.332, 0, 0], ["Sn", "2a", 0, 0, 0]], "relaxed_in": "r²SCAN", "starting_structure": "a calculated one from the Alexandria database"}, "ground_state": {"method": "r²SCAN", "program": "dft", "energy_above_hull_meV_per_atom": 33, "magnetic_order": "none"}, "notes_on_the_results": {"notes": ["By Löwdin's projections, Sn's valence shell holds 1.34 s and 3.23 p electrons, of which the p orbital along the axis of Vzz holds 1.10 electrons, and the two across it 1.06 each on average. These counts move charge from anions to cations, so they compare only between sites with like neighbours, and to about 0.03 electron. In our tests an imbalance of under 0.2 electron followed the gradient poorly. In a few test crystals an s electron was worth about +3.6 mm/s of shift, and a p electron −0.4."]}, "run_times": {"this_property": ["r²SCAN single point with electric field gradients (9 atoms, 2,187 k-points): 21 s on 16 vCPUs (Intel Xeon).", "r²SCAN single point with electric field gradients (9 atoms, 1,029 k-points): 27 s on 4 vCPUs (AMD EPYC).", "r²SCAN single point (9 atoms, 648 k-points): 31 s on 4 vCPUs (AMD EPYC).", "Together these used 9.5 vCPU-minutes."]}}